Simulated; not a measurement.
{"series": "XPS lines: F in place of O at the interface, for orthorhombic Hf₀.₅Zr₀.₅O₂ between electrodes, by the electrode", "what_changes": "the electrode. The atom with the hole differs too, as each member says", "about": "These values are gathered from the members' own records, and the series may have further members that aren't given here. A pair of members is compared in the methods that have both. The methods disagree on it if two put it in opposite orders, each by more than any stated margin, and it's otherwise too close to tell if one is within that margin. Signs are counted likewise. A percentage is null where the mean size is within the margin. Agreement between methods doesn't show that they're right.", "quantities": [{"quantity": "the added atom's F 1s binding energy from the Fermi level, in eV", "methods_and_checks": ["XPS binding energies by ΔSCF in VASP 6.6.1, with plane waves to 420 eV and PAW potentials, in the meta-GGA r²SCAN, the meta-GGA LAK and the GGA PBEsol, each self-consistent. A binding energy is the total energy with one core electron taken from one atom, less the ground state's, with the atoms held. The valence electrons relax about the hole. The hole is spherical and has no spin, and the other core electrons are frozen, so there are no multiplets, spin–orbit splittings, satellites or widths. The structures were relaxed beforehand in our DFT code's r²SCAN. The runs have the one k-point (¼, ¼, 0), 0.2 eV of Gaussian smearing and no spin. The electron goes to the Fermi level, so the cell stays neutral. The hole's periodic images are removed by this study's own model of a Gaussian charge between grounded plates, with the oxide's calculated optical permittivity. The metal's electrons screen the hole, partly on its own atom, whose gain is counted in the bands within about 1 eV of the Fermi level. Holes are made only in the metal and within about 5.5 Å of it, since in so small a cell a further one and its images can pull the oxide's conduction band down to the Fermi level. The defect has the lowest form that a search found near its site, from starts that were built by rule or proposed by learned potentials. It's named as it was built, and its bonds show what it became. Only a few of the added and near atoms have a hole. Most near ones were picked for a bond to an added atom or for the largest change of their potential in our DFT code, so they aren't typical. The Fermi level sets its charge. Its own images are removed by that model too, with the static permittivity and a charge that is fitted to the far atoms' levels. Each binding energy is calculated as a difference from the same line in a gas, and put on an absolute scale by the measured F 1s at 694.23 eV in HF (as given in Huang, J. Chem. Theory Comput., 20, 7990, 2024). A shift uses no measured value. Against measurements, this study's HSE06 values (r²SCAN's at metals) were off on average by 0.32 eV (28.4%) in 55 shifts of atoms at interfaces or defects (with the right sign in 50 of the 51 of 0.3 eV or more), 0.33 eV (12.1%) in 16 shifts between layers (with the right sign in 16 of the 16 of 0.3 eV or more) and 0.42 eV (42% of a typical shift of 1 eV) in 38 lines counted from another element's or from a metal's Fermi level. Our marks are 25% with nine right signs in ten for each of the first two groups, and 0.5 eV for the third. By those, the first misses. Without GeO₂'s values, whose miss led us to change Ge's PAW file, the first group was 0.29 eV (26.6%) off, and the first misses. 49 more measured values have no calculated one. A measured peak's assignment to a bonding is itself often inferred, and some were measured on another shell, as Ga's and Ge's 3d. As a test of the frozen core, HSE06's shifts between gas molecules were set against all-electron ΔSCF in PySCF: F 1s was, on average over 9 shifts, 0.05 eV (3%) off, mostly too large. Each value is one atom's, in one small model, and atoms of one bonding differ by a few tenths of an eV in a glass. The core is frozen but for the hole."], "members": [{"member": "TiN(111) with 5.6 more O per nm²: F in place of O (built at O146), 2.0 Å into the orthorhombic Hf₀.₅Zr₀.₅O₂ from the electrode's outer plane at interface 1: F375, added, with bonds to two Hf and one Ti", "r²SCAN": 686.18, "LAK": 686.25, "PBEsol": 686.1}, {"member": "TiN(111) with 5.6 more O per nm²: F in place of O (built at O351), 1.3 Å outside the electrode's outer plane at interface 2: F375, added, with bonds to three Ti and one Zr", "r²SCAN": 686.89, "LAK": 687.07, "PBEsol": 686.56}, {"member": "TiN(111): F in place of O (built at O142), 1.1 Å outside the electrode's outer plane at interface 1: F357, added, with bonds to three Ti and one Zr", "note": "With the defect, N109 lies 3.0 Å from its own site in the clean stack; 7 bonds beyond the defect's own atoms have formed or broken, so the changes include a rearrangement of the stack.", "r²SCAN": 687.03, "LAK": 687.18, "PBEsol": 686.8}, {"member": "TiN(111): F in place of O (built at O355), 1.4 Å outside the electrode's outer plane at interface 2: F357, added, with bonds to two Hf and two Ti", "note": "With the defect, F357 lies 2.9 Å from the site of O355, on which it was put.", "r²SCAN": 686.27, "LAK": 686.37, "PBEsol": 686.13}, {"member": "W(001) with 6.0 more O per nm²: F in place of O (built at O250), 1.9 Å into the orthorhombic Hf₀.₅Zr₀.₅O₂ from the electrode's outer plane at interface 2: F275, added, with bonds to two Hf and one W", "r²SCAN": 685.07, "LAK": 685.23, "PBEsol": 685.02}, {"member": "W(001) with 6.0 more O per nm²: F in place of O (built at O83), 2.4 Å into the orthorhombic Hf₀.₅Zr₀.₅O₂ from the electrode's outer plane at interface 1: F275, added, with bonds to two Zr", "r²SCAN": 685.61, "LAK": 685.72, "PBEsol": 685.5}, {"member": "W(001): F in place of O (built at O82), 2.1 Å into the orthorhombic Hf₀.₅Zr₀.₅O₂ from the electrode's outer plane at interface 1: F259, added, with bonds to two Hf and one W", "r²SCAN": 686.25, "LAK": 686.35, "PBEsol": 686.16}], "agreement": {"margin": 0.1, "all methods": {"on_each_member's_sign": {"agree": 7, "disagree": 0}, "on_each_pair's_order": {"agree": 18, "disagree": 0, "too_close_to_tell": 3}}, "LAK against r²SCAN": {"on_each_member's_sign": {"agree": 7, "disagree": 0}, "on_each_pair's_order": {"agree": 18, "disagree": 0, "too_close_to_tell": 3}, "mean_difference": 0.124, "mean_absolute_difference_as_percent_of_the_mean_size": 0.0, "mean_absolute_difference_in_changes_between_members_as_percent_of_their_mean_size": 5.9}, "PBEsol against r²SCAN": {"on_each_member's_sign": {"agree": 7, "disagree": 0}, "on_each_pair's_order": {"agree": 18, "disagree": 0, "too_close_to_tell": 3}, "mean_difference": -0.147, "mean_absolute_difference_as_percent_of_the_mean_size": 0.0, "mean_absolute_difference_in_changes_between_members_as_percent_of_their_mean_size": 14.0}}}, {"quantity": "the change that the defect makes in an atom's Hf 4f binding energy, in eV", "methods_and_checks": ["XPS binding energies by ΔSCF in VASP 6.6.1, with plane waves to 420 eV and PAW potentials, in the meta-GGA r²SCAN, the meta-GGA LAK and the GGA PBEsol, each self-consistent. A binding energy is the total energy with one core electron taken from one atom, less the ground state's, with the atoms held. The valence electrons relax about the hole. The hole is spherical and has no spin, and the other core electrons are frozen, so there are no multiplets, spin–orbit splittings, satellites or widths. The structures were relaxed beforehand in our DFT code's r²SCAN. The runs have the one k-point (¼, ¼, 0), 0.2 eV of Gaussian smearing and no spin. The electron goes to the Fermi level, so the cell stays neutral. The hole's periodic images are removed by this study's own model of a Gaussian charge between grounded plates, with the oxide's calculated optical permittivity. The metal's electrons screen the hole, partly on its own atom, whose gain is counted in the bands within about 1 eV of the Fermi level. Holes are made only in the metal and within about 5.5 Å of it, since in so small a cell a further one and its images can pull the oxide's conduction band down to the Fermi level. The defect has the lowest form that a search found near its site, from starts that were built by rule or proposed by learned potentials. It's named as it was built, and its bonds show what it became. Only a few of the added and near atoms have a hole. Most near ones were picked for a bond to an added atom or for the largest change of their potential in our DFT code, so they aren't typical. The Fermi level sets its charge. Its own images are removed by that model too, with the static permittivity and a charge that is fitted to the far atoms' levels. Each binding energy is calculated as a difference from the same line in a gas. A shift uses no measured value. Against measurements, this study's HSE06 values (r²SCAN's at metals) were off on average by 0.32 eV (28.4%) in 55 shifts of atoms at interfaces or defects (with the right sign in 50 of the 51 of 0.3 eV or more), 0.33 eV (12.1%) in 16 shifts between layers (with the right sign in 16 of the 16 of 0.3 eV or more) and 0.42 eV (42% of a typical shift of 1 eV) in 38 lines counted from another element's or from a metal's Fermi level. Our marks are 25% with nine right signs in ten for each of the first two groups, and 0.5 eV for the third. By those, the first misses. Without GeO₂'s values, whose miss led us to change Ge's PAW file, the first group was 0.29 eV (26.6%) off, and the first misses. 49 more measured values have no calculated one. A measured peak's assignment to a bonding is itself often inferred, and some were measured on another shell, as Ga's and Ge's 3d. As a test of the frozen core, HSE06's shifts between gas molecules were set against all-electron ΔSCF in PySCF: Hf 4f was, on average over 3 shifts, 0.29 eV (21%) too large. Each value is one atom's, in one small model, and atoms of one bonding differ by a few tenths of an eV in a glass. The core is frozen but for the hole."], "members": [{"member": "TiN(111) with 5.6 more O per nm²: F in place of O (built at O146), 2.0 Å into the orthorhombic Hf₀.₅Zr₀.₅O₂ from the electrode's outer plane at interface 1: Hf157, bonded to the added F, with bonds to five O and one F", "note": "In r²SCAN, LAK and PBEsol the hole on Hf157 with the defect takes much of an electron from the metal, so its line is a well-screened state's, up to about 1 eV under the poorly screened one. In r²SCAN, LAK and PBEsol the hole on Hf157 in the clean stack takes much of an electron from the metal, so its line is a well-screened state's, up to about 1 eV under the poorly screened one.", "r²SCAN": -0.41, "LAK": -0.42, "PBEsol": -0.34}, {"member": "TiN(111): F in place of O (built at O355), 1.4 Å outside the electrode's outer plane at interface 2: Hf339, 3.8 Å from the defect's centre, with bonds to five O and one Ti", "note": "With the defect, F357 lies 2.9 Å from the site of O355, on which it was put. In r²SCAN, LAK and PBEsol the hole on Hf339 with the defect takes much of an electron from the metal, so its line is a well-screened state's, up to about 1 eV under the poorly screened one. In r²SCAN, LAK and PBEsol the hole on Hf339 in the clean stack takes much of an electron from the metal, so its line is a well-screened state's, up to about 1 eV under the poorly screened one.", "r²SCAN": -0.26, "LAK": -0.26, "PBEsol": -0.22}, {"member": "W(001) with 6.0 more O per nm²: F in place of O (built at O250), 1.9 Å into the orthorhombic Hf₀.₅Zr₀.₅O₂ from the electrode's outer plane at interface 2: Hf240, bonded to the added F, with bonds to six O and one F", "r²SCAN": 0.01, "LAK": 0.02, "PBEsol": -0.02}, {"member": "W(001): F in place of O (built at O82), 2.1 Å into the orthorhombic Hf₀.₅Zr₀.₅O₂ from the electrode's outer plane at interface 1: Hf92, bonded to the added F, with bonds to five O, one F and one W", "note": "In r²SCAN, LAK and PBEsol the hole on Hf92 with the defect takes much of an electron from the metal, so its line is a well-screened state's, up to about 1 eV under the poorly screened one. In r²SCAN, LAK and PBEsol the hole on Hf92 in the clean stack takes much of an electron from the metal, so its line is a well-screened state's, up to about 1 eV under the poorly screened one.", "r²SCAN": 0.12, "LAK": 0.12, "PBEsol": 0.13}], "agreement": {"margin": 0.1, "all methods": {"on_each_member's_sign": {"agree": 3, "disagree": 0, "too_close_to_tell": 1}, "on_each_pair's_order": {"agree": 5, "disagree": 0, "too_close_to_tell": 1}}, "LAK against r²SCAN": {"on_each_member's_sign": {"agree": 3, "disagree": 0, "too_close_to_tell": 1}, "on_each_pair's_order": {"agree": 5, "disagree": 0, "too_close_to_tell": 1}, "mean_difference": 0.0, "mean_absolute_difference_as_percent_of_the_mean_size": 2.5, "mean_absolute_difference_in_changes_between_members_as_percent_of_their_mean_size": 3.2}, "PBEsol against r²SCAN": {"on_each_member's_sign": {"agree": 3, "disagree": 0, "too_close_to_tell": 1}, "on_each_pair's_order": {"agree": 6, "disagree": 0}, "mean_difference": 0.0225, "mean_absolute_difference_as_percent_of_the_mean_size": 18.7, "mean_absolute_difference_in_changes_between_members_as_percent_of_their_mean_size": 17.7}}}, {"quantity": "the change that the defect makes in an atom's O 1s binding energy, in eV", "methods_and_checks": ["XPS binding energies by ΔSCF in VASP 6.6.1, with plane waves to 420 eV and PAW potentials, in the meta-GGA r²SCAN, the meta-GGA LAK and the GGA PBEsol, each self-consistent. A binding energy is the total energy with one core electron taken from one atom, less the ground state's, with the atoms held. The valence electrons relax about the hole. The hole is spherical and has no spin, and the other core electrons are frozen, so there are no multiplets, spin–orbit splittings, satellites or widths. The structures were relaxed beforehand in our DFT code's r²SCAN. The runs have the one k-point (¼, ¼, 0), 0.2 eV of Gaussian smearing and no spin. The electron goes to the Fermi level, so the cell stays neutral. The hole's periodic images are removed by this study's own model of a Gaussian charge between grounded plates, with the oxide's calculated optical permittivity. The metal's electrons screen the hole, partly on its own atom, whose gain is counted in the bands within about 1 eV of the Fermi level. Holes are made only in the metal and within about 5.5 Å of it, since in so small a cell a further one and its images can pull the oxide's conduction band down to the Fermi level. The defect has the lowest form that a search found near its site, from starts that were built by rule or proposed by learned potentials. It's named as it was built, and its bonds show what it became. Only a few of the added and near atoms have a hole. Most near ones were picked for a bond to an added atom or for the largest change of their potential in our DFT code, so they aren't typical. The Fermi level sets its charge. Its own images are removed by that model too, with the static permittivity and a charge that is fitted to the far atoms' levels. Each binding energy is calculated as a difference from the same line in a gas, and put on an absolute scale by the measured O 1s at 539.9 eV in H₂O (as given in Huang, J. Chem. Theory Comput., 20, 7990, 2024). A shift uses no measured value. Against measurements, this study's HSE06 values (r²SCAN's at metals) were off on average by 0.32 eV (28.4%) in 55 shifts of atoms at interfaces or defects (with the right sign in 50 of the 51 of 0.3 eV or more), 0.33 eV (12.1%) in 16 shifts between layers (with the right sign in 16 of the 16 of 0.3 eV or more) and 0.42 eV (42% of a typical shift of 1 eV) in 38 lines counted from another element's or from a metal's Fermi level. Our marks are 25% with nine right signs in ten for each of the first two groups, and 0.5 eV for the third. By those, the first misses. Without GeO₂'s values, whose miss led us to change Ge's PAW file, the first group was 0.29 eV (26.6%) off, and the first misses. 49 more measured values have no calculated one. A measured peak's assignment to a bonding is itself often inferred, and some were measured on another shell, as Ga's and Ge's 3d. Of the shifts in the first two groups, O's 12 were 0.50 eV (32.1%) off. As a test of the frozen core, HSE06's shifts between gas molecules were set against all-electron ΔSCF in PySCF: O 1s was, on average over 15 shifts, 0.02 eV (1%) off. Each value is one atom's, in one small model, and atoms of one bonding differ by a few tenths of an eV in a glass. The core is frozen but for the hole."], "members": [{"member": "TiN(111) with 5.6 more O per nm²: F in place of O (built at O146), 2.0 Å into the orthorhombic Hf₀.₅Zr₀.₅O₂ from the electrode's outer plane at interface 1: O148, 2.3 Å from the defect's centre, with bonds to three Ti and two Hf", "r²SCAN": -0.32, "LAK": -0.34, "PBEsol": -0.29}, {"member": "TiN(111) with 5.6 more O per nm²: F in place of O (built at O351), 1.3 Å outside the electrode's outer plane at interface 2: O356, 2.9 Å from the defect's centre, with bonds to three Ti and two Zr", "r²SCAN": 0.13, "LAK": 0.12, "PBEsol": 0.12}, {"member": "TiN(111): F in place of O (built at O355), 1.4 Å outside the electrode's outer plane at interface 2: O329, 2.4 Å from the defect's centre, with bonds to two Hf and one Zr", "note": "With the defect, F357 lies 2.9 Å from the site of O355, on which it was put.", "r²SCAN": -0.1, "LAK": -0.08, "PBEsol": -0.1}, {"member": "W(001) with 6.0 more O per nm²: F in place of O (built at O250), 1.9 Å into the orthorhombic Hf₀.₅Zr₀.₅O₂ from the electrode's outer plane at interface 2: O273, 2.7 Å from the defect's centre, with bonds to one Hf and one W", "r²SCAN": 0.31, "LAK": 0.37, "PBEsol": 0.22}, {"member": "W(001) with 6.0 more O per nm²: F in place of O (built at O83), 2.4 Å into the orthorhombic Hf₀.₅Zr₀.₅O₂ from the electrode's outer plane at interface 1: O85, 2.4 Å from the defect's centre, with bonds to two Zr and one W", "r²SCAN": 0.31, "LAK": 0.33, "PBEsol": 0.25}, {"member": "W(001): F in place of O (built at O82), 2.1 Å into the orthorhombic Hf₀.₅Zr₀.₅O₂ from the electrode's outer plane at interface 1: O83, 3.9 Å from the defect's centre, with bonds to two Hf and two W", "r²SCAN": 0.09, "LAK": 0.09, "PBEsol": 0.08}], "agreement": {"margin": 0.1, "all methods": {"on_each_member's_sign": {"agree": 4, "disagree": 0, "too_close_to_tell": 2}, "on_each_pair's_order": {"agree": 12, "disagree": 0, "too_close_to_tell": 3}}, "LAK against r²SCAN": {"on_each_member's_sign": {"agree": 4, "disagree": 0, "too_close_to_tell": 2}, "on_each_pair's_order": {"agree": 13, "disagree": 0, "too_close_to_tell": 2}, "mean_difference": 0.0117, "mean_absolute_difference_as_percent_of_the_mean_size": 10.3, "mean_absolute_difference_in_changes_between_members_as_percent_of_their_mean_size": 11.5}, "PBEsol against r²SCAN": {"on_each_member's_sign": {"agree": 4, "disagree": 0, "too_close_to_tell": 2}, "on_each_pair's_order": {"agree": 12, "disagree": 0, "too_close_to_tell": 3}, "mean_difference": -0.0233, "mean_absolute_difference_as_percent_of_the_mean_size": 15.9, "mean_absolute_difference_in_changes_between_members_as_percent_of_their_mean_size": 17.6}}}, {"quantity": "the change that the defect makes in an atom's Ti 2p binding energy, in eV", "methods_and_checks": ["XPS binding energies by ΔSCF in VASP 6.6.1, with plane waves to 420 eV and PAW potentials, in the meta-GGA r²SCAN, the meta-GGA LAK and the GGA PBEsol, each self-consistent. A binding energy is the total energy with one core electron taken from one atom, less the ground state's, with the atoms held. The valence electrons relax about the hole. The hole is spherical and has no spin, and the other core electrons are frozen, so there are no multiplets, spin–orbit splittings, satellites or widths. The structures were relaxed beforehand in our DFT code's r²SCAN. The runs have the one k-point (¼, ¼, 0), 0.2 eV of Gaussian smearing and no spin. The electron goes to the Fermi level, so the cell stays neutral. The hole's periodic images are removed by this study's own model of a Gaussian charge between grounded plates, with the oxide's calculated optical permittivity. The metal's electrons screen the hole, partly on its own atom, whose gain is counted in the bands within about 1 eV of the Fermi level. Holes are made only in the metal and within about 5.5 Å of it, since in so small a cell a further one and its images can pull the oxide's conduction band down to the Fermi level. The defect has the lowest form that a search found near its site, from starts that were built by rule or proposed by learned potentials. It's named as it was built, and its bonds show what it became. Only a few of the added and near atoms have a hole. Most near ones were picked for a bond to an added atom or for the largest change of their potential in our DFT code, so they aren't typical. The Fermi level sets its charge. Its own images are removed by that model too, with the static permittivity and a charge that is fitted to the far atoms' levels. Each binding energy is calculated as a difference from the same line in a gas, and put on an absolute scale by the measured Ti 2p₃/₂ at 465.4 eV in TiCl₄ (as given in Kahk, Faraday Discuss., 236, 364, 2022). A shift uses no measured value. Against measurements, this study's HSE06 values (r²SCAN's at metals) were off on average by 0.32 eV (28.4%) in 55 shifts of atoms at interfaces or defects (with the right sign in 50 of the 51 of 0.3 eV or more), 0.33 eV (12.1%) in 16 shifts between layers (with the right sign in 16 of the 16 of 0.3 eV or more) and 0.42 eV (42% of a typical shift of 1 eV) in 38 lines counted from another element's or from a metal's Fermi level. Our marks are 25% with nine right signs in ten for each of the first two groups, and 0.5 eV for the third. By those, the first misses. Without GeO₂'s values, whose miss led us to change Ge's PAW file, the first group was 0.29 eV (26.6%) off, and the first misses. 49 more measured values have no calculated one. A measured peak's assignment to a bonding is itself often inferred, and some were measured on another shell, as Ga's and Ge's 3d. As a test of the frozen core, HSE06's shifts between gas molecules were set against all-electron ΔSCF in PySCF: Ti 2p was, in one shift, 0.29 eV (7%) too large. Each value is one atom's, in one small model, and atoms of one bonding differ by a few tenths of an eV in a glass. The core is frozen but for the hole."], "members": [{"member": "TiN(111) with 5.6 more O per nm²: F in place of O (built at O146), 2.0 Å into the orthorhombic Hf₀.₅Zr₀.₅O₂ from the electrode's outer plane at interface 1: Ti128, 3.5 Å from the defect's centre, with bonds to three N and two O", "r²SCAN": -0.2, "LAK": -0.16, "PBEsol": -0.24}, {"member": "TiN(111) with 5.6 more O per nm²: F in place of O (built at O351), 1.3 Å outside the electrode's outer plane at interface 2: Ti11, bonded to the added F, with bonds to three N, two O and one F", "r²SCAN": -0.22, "LAK": -0.23, "PBEsol": -0.21}, {"member": "TiN(111): F in place of O (built at O142), 1.1 Å outside the electrode's outer plane at interface 1: Ti130, bonded to the added F, with bonds to two N, two O and one F", "note": "With the defect, N109 lies 3.0 Å from its own site in the clean stack; 7 bonds beyond the defect's own atoms have formed or broken, so the changes include a rearrangement of the stack.", "r²SCAN": -0.39, "LAK": -0.38, "PBEsol": -0.39}, {"member": "TiN(111): F in place of O (built at O355), 1.4 Å outside the electrode's outer plane at interface 2: Ti20, 4.1 Å from the defect's centre, with bonds to three N and one O", "note": "With the defect, F357 lies 2.9 Å from the site of O355, on which it was put.", "r²SCAN": -0.18, "LAK": -0.16, "PBEsol": -0.2}], "agreement": {"margin": 0.1, "all methods": {"on_each_member's_sign": {"agree": 4, "disagree": 0}, "on_each_pair's_order": {"agree": 3, "disagree": 0, "too_close_to_tell": 3}}, "LAK against r²SCAN": {"on_each_member's_sign": {"agree": 4, "disagree": 0}, "on_each_pair's_order": {"agree": 3, "disagree": 0, "too_close_to_tell": 3}, "mean_difference": 0.015, "mean_absolute_difference_as_percent_of_the_mean_size": 8.1, "mean_absolute_difference_in_changes_between_members_as_percent_of_their_mean_size": 24.6}, "PBEsol against r²SCAN": {"on_each_member's_sign": {"agree": 4, "disagree": 0}, "on_each_pair's_order": {"agree": 3, "disagree": 0, "too_close_to_tell": 3}, "mean_difference": -0.0125, "mean_absolute_difference_as_percent_of_the_mean_size": 7.1, "mean_absolute_difference_in_changes_between_members_as_percent_of_their_mean_size": 26.2}}}, {"quantity": "the change that the defect makes in an atom's Zr 3d binding energy, in eV", "methods_and_checks": ["XPS binding energies by ΔSCF in VASP 6.6.1, with plane waves to 420 eV and PAW potentials, in the meta-GGA r²SCAN, the meta-GGA LAK and the GGA PBEsol, each self-consistent. A binding energy is the total energy with one core electron taken from one atom, less the ground state's, with the atoms held. The valence electrons relax about the hole. The hole is spherical and has no spin, and the other core electrons are frozen, so there are no multiplets, spin–orbit splittings, satellites or widths. The structures were relaxed beforehand in our DFT code's r²SCAN. The runs have the one k-point (¼, ¼, 0), 0.2 eV of Gaussian smearing and no spin. The electron goes to the Fermi level, so the cell stays neutral. The hole's periodic images are removed by this study's own model of a Gaussian charge between grounded plates, with the oxide's calculated optical permittivity. The metal's electrons screen the hole, partly on its own atom, whose gain is counted in the bands within about 1 eV of the Fermi level. Holes are made only in the metal and within about 5.5 Å of it, since in so small a cell a further one and its images can pull the oxide's conduction band down to the Fermi level. The defect has the lowest form that a search found near its site, from starts that were built by rule or proposed by learned potentials. It's named as it was built, and its bonds show what it became. Only a few of the added and near atoms have a hole. Most near ones were picked for a bond to an added atom or for the largest change of their potential in our DFT code, so they aren't typical. The Fermi level sets its charge. Its own images are removed by that model too, with the static permittivity and a charge that is fitted to the far atoms' levels. Each binding energy is calculated as a difference from the same line in a gas. A shift uses no measured value. Against measurements, this study's HSE06 values (r²SCAN's at metals) were off on average by 0.32 eV (28.4%) in 55 shifts of atoms at interfaces or defects (with the right sign in 50 of the 51 of 0.3 eV or more), 0.33 eV (12.1%) in 16 shifts between layers (with the right sign in 16 of the 16 of 0.3 eV or more) and 0.42 eV (42% of a typical shift of 1 eV) in 38 lines counted from another element's or from a metal's Fermi level. Our marks are 25% with nine right signs in ten for each of the first two groups, and 0.5 eV for the third. By those, the first misses. Without GeO₂'s values, whose miss led us to change Ge's PAW file, the first group was 0.29 eV (26.6%) off, and the first misses. 49 more measured values have no calculated one. A measured peak's assignment to a bonding is itself often inferred, and some were measured on another shell, as Ga's and Ge's 3d. As a test of the frozen core, HSE06's shifts between gas molecules were set against all-electron ΔSCF in PySCF: Zr 3d was, in one shift, 0.09 eV (4%) too large. Each value is one atom's, in one small model, and atoms of one bonding differ by a few tenths of an eV in a glass. The core is frozen but for the hole."], "members": [{"member": "TiN(111) with 5.6 more O per nm²: F in place of O (built at O351), 1.3 Å outside the electrode's outer plane at interface 2: Zr339, bonded to the added F, with bonds to six O and one F", "note": "In PBEsol the hole on Zr339 with the defect takes much of an electron from the metal, so its line is a well-screened state's, up to about 1 eV under the poorly screened one. In LAK and PBEsol the hole on Zr339 in the clean stack takes much of an electron from the metal, so its line is a well-screened state's, up to about 1 eV under the poorly screened one.", "PBEsol": 0.07}, {"member": "TiN(111): F in place of O (built at O142), 1.1 Å outside the electrode's outer plane at interface 1: Zr158, bonded to the added F, with bonds to six O and one F", "note": "With the defect, N109 lies 3.0 Å from its own site in the clean stack; 7 bonds beyond the defect's own atoms have formed or broken, so the changes include a rearrangement of the stack. In r²SCAN, LAK and PBEsol the hole on Zr158 with the defect takes much of an electron from the metal, so its line is a well-screened state's, up to about 1 eV under the poorly screened one. In r²SCAN, LAK and PBEsol the hole on Zr158 in the clean stack takes much of an electron from the metal, so its line is a well-screened state's, up to about 1 eV under the poorly screened one.", "r²SCAN": -0.1, "LAK": -0.13, "PBEsol": -0.06}, {"member": "W(001) with 6.0 more O per nm²: F in place of O (built at O83), 2.4 Å into the orthorhombic Hf₀.₅Zr₀.₅O₂ from the electrode's outer plane at interface 1: Zr95, bonded to the added F, with bonds to six O and one F", "note": "In r²SCAN, LAK and PBEsol the hole on Zr95 with the defect takes much of an electron from the metal, so its line is a well-screened state's, up to about 1 eV under the poorly screened one. In r²SCAN, LAK and PBEsol the hole on Zr95 in the clean stack takes much of an electron from the metal, so its line is a well-screened state's, up to about 1 eV under the poorly screened one.", "r²SCAN": 0.14, "LAK": 0.14, "PBEsol": 0.13}], "agreement": {"margin": 0.1, "all methods": {"on_each_member's_sign": {"agree": 1, "disagree": 0, "too_close_to_tell": 1}, "on_each_pair's_order": {"agree": 1, "disagree": 0}}, "r²SCAN against PBEsol": {"on_each_member's_sign": {"agree": 1, "disagree": 0, "too_close_to_tell": 1}, "on_each_pair's_order": {"agree": 1, "disagree": 0}, "mean_difference": -0.015, "mean_absolute_difference_as_percent_of_the_mean_size": null, "mean_absolute_difference_in_changes_between_members_as_percent_of_their_mean_size": 26.3}, "LAK against PBEsol": {"on_each_member's_sign": {"agree": 1, "disagree": 0, "too_close_to_tell": 1}, "on_each_pair's_order": {"agree": 1, "disagree": 0}, "mean_difference": -0.03, "mean_absolute_difference_as_percent_of_the_mean_size": null, "mean_absolute_difference_in_changes_between_members_as_percent_of_their_mean_size": 42.1}}}, {"quantity": "the change that the defect makes in an atom's W 4f binding energy, in eV", "methods_and_checks": ["XPS binding energies by ΔSCF in VASP 6.6.1, with plane waves to 420 eV and PAW potentials, in the meta-GGA r²SCAN, the meta-GGA LAK and the GGA PBEsol, each self-consistent. A binding energy is the total energy with one core electron taken from one atom, less the ground state's, with the atoms held. The valence electrons relax about the hole. The hole is spherical and has no spin, and the other core electrons are frozen, so there are no multiplets, spin–orbit splittings, satellites or widths. The structures were relaxed beforehand in our DFT code's r²SCAN. The runs have the one k-point (¼, ¼, 0), 0.2 eV of Gaussian smearing and no spin. The electron goes to the Fermi level, so the cell stays neutral. The hole's periodic images are removed by this study's own model of a Gaussian charge between grounded plates, with the oxide's calculated optical permittivity. The metal's electrons screen the hole, partly on its own atom, whose gain is counted in the bands within about 1 eV of the Fermi level. Holes are made only in the metal and within about 5.5 Å of it, since in so small a cell a further one and its images can pull the oxide's conduction band down to the Fermi level. The defect has the lowest form that a search found near its site, from starts that were built by rule or proposed by learned potentials. It's named as it was built, and its bonds show what it became. Only a few of the added and near atoms have a hole. Most near ones were picked for a bond to an added atom or for the largest change of their potential in our DFT code, so they aren't typical. The Fermi level sets its charge. Its own images are removed by that model too, with the static permittivity and a charge that is fitted to the far atoms' levels. Each binding energy is calculated as a difference from the same line in a gas, and put on an absolute scale by the measured W 4f₇/₂ at 37.92 eV in W(CO)₆ (as given in Chen, Lawrence Berkeley Laboratory preprint LBL-11443, 1980). A shift uses no measured value. Against measurements, this study's HSE06 values (r²SCAN's at metals) were off on average by 0.32 eV (28.4%) in 55 shifts of atoms at interfaces or defects (with the right sign in 50 of the 51 of 0.3 eV or more), 0.33 eV (12.1%) in 16 shifts between layers (with the right sign in 16 of the 16 of 0.3 eV or more) and 0.42 eV (42% of a typical shift of 1 eV) in 38 lines counted from another element's or from a metal's Fermi level. Our marks are 25% with nine right signs in ten for each of the first two groups, and 0.5 eV for the third. By those, the first misses. Without GeO₂'s values, whose miss led us to change Ge's PAW file, the first group was 0.29 eV (26.6%) off, and the first misses. 49 more measured values have no calculated one. A measured peak's assignment to a bonding is itself often inferred, and some were measured on another shell, as Ga's and Ge's 3d. Of the shifts in the first two groups, W's 3 were 0.08 eV (22%) off, too small. As a test of the frozen core, HSE06's shifts between gas molecules were set against all-electron ΔSCF in PySCF: W 4f was, in one shift, 0.20 eV (5%) too large. Each value is one atom's, in one small model, and atoms of one bonding differ by a few tenths of an eV in a glass. The core is frozen but for the hole."], "members": [{"member": "W(001) with 6.0 more O per nm²: F in place of O (built at O250), 1.9 Å into the orthorhombic Hf₀.₅Zr₀.₅O₂ from the electrode's outer plane at interface 2: W5, 3.1 Å from the defect's centre, with bonds to seven W and one O", "r²SCAN": -0.24, "LAK": -0.25, "PBEsol": -0.24}, {"member": "W(001) with 6.0 more O per nm²: F in place of O (built at O83), 2.4 Å into the orthorhombic Hf₀.₅Zr₀.₅O₂ from the electrode's outer plane at interface 1: W67, 2.8 Å from the defect's centre, with bonds to seven W and two O", "r²SCAN": -0.12, "LAK": -0.12, "PBEsol": -0.14}, {"member": "W(001): F in place of O (built at O82), 2.1 Å into the orthorhombic Hf₀.₅Zr₀.₅O₂ from the electrode's outer plane at interface 1: W75, bonded to the added F, with bonds to seven W and one F", "r²SCAN": -0.12, "LAK": -0.13, "PBEsol": -0.1}], "agreement": {"margin": 0.1, "all methods": {"on_each_member's_sign": {"agree": 2, "disagree": 0, "too_close_to_tell": 1}, "on_each_pair's_order": {"agree": 1, "disagree": 0, "too_close_to_tell": 2}}, "LAK against r²SCAN": {"on_each_member's_sign": {"agree": 3, "disagree": 0}, "on_each_pair's_order": {"agree": 2, "disagree": 0, "too_close_to_tell": 1}, "mean_difference": -0.00667, "mean_absolute_difference_as_percent_of_the_mean_size": 4.2, "mean_absolute_difference_in_changes_between_members_as_percent_of_their_mean_size": null}, "PBEsol against r²SCAN": {"on_each_member's_sign": {"agree": 2, "disagree": 0, "too_close_to_tell": 1}, "on_each_pair's_order": {"agree": 1, "disagree": 0, "too_close_to_tell": 2}, "mean_difference": 0.0, "mean_absolute_difference_as_percent_of_the_mean_size": 8.3, "mean_absolute_difference_in_changes_between_members_as_percent_of_their_mean_size": null}}}]}